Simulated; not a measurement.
{"formula": "CrPt7", "space_group": "Fm-3m", "property": "magnetic ground state among collinear orders", "method": {"name": "r²SCAN", "program": "dft", "known_error": "On metals of V to Ni other than oxides and halides in our tests, it told rightly whether a magnet has a net moment or is an antiferromagnet in 82 of 96, made strong magnets' net moments 14% too large on average, and gave moments to 13 of 22 that have no magnetic order. Its competing phases and elements may have used any of our builds. Put on one zero, their energies agreed within 0.13 meV per atom in nine of ten, but about one magnetic run in fifty ended in another state."}, "notes": ["The moments are spins alone, and a site's is that within a sphere whose radius is about 0.4 of its atom's shortest bond.", "A label such as Pt1 counts that element's sites, in the structure's order.", "The values with spin–orbit coupling rest on a further run, with no atom moved and the spins started along c. All the others leave it out.", "The polarisation is averaged over about 0.1 eV.", "Moments that are too large can reverse the polarisation's sign, as they do in iron.", "r²SCAN puts the magnetic metals Cr, Fe and Co too low in energy beside many of their compounds, so one that has been made can seem unstable, most of all where that element is among its competing phases.", "In our tests r²SCAN made most magnetic metals' net moments too large, a few by over half. A weak moment can be several times too large, and even a large one may not be real."], "caution": "Some of these results are doubtful; see the notes after them.", "structure": {"cell": {"a": 7.852}, "sites": [["Cr", "4a", 0, 0, 0], ["Pt", "4b", 0.5, 0.5, 0.5], ["Pt", "24d", 0, 0.25, 0.25]], "relaxed_in": "r²SCAN", "starting_structure": "a calculated one from the Alexandria database"}, "values": {"magnetic_order": "ferromagnetic", "kind_of_order_is_decided_in_this_method": true, "net_moment_μB_per_formula_unit": 4.31, "magnetisation_T": 0.41, "site_moments_μB": {"Cr": 3.33, "Pt1": 0.24, "Pt2": 0.1}, "spin_polarisation_at_fermi_level_percent": 25, "with_spin_orbit": {"sizes_of_spin_moments_μB": {"Cr": 3.37, "Pt": {"from": 0.09, "to": 0.22}}, "net_spin_moment_μB_per_formula_unit": 4.29}, "without_it_on_the_same_k_points": {"sizes_of_spin_moments_μB": {"Cr": 3.37, "Pt": {"from": 0.13, "to": 0.3}}, "net_spin_moment_μB_per_formula_unit": 4.64}, "list_of_orders": [{"order": "parallel spins", "energy_meV_per_magnetic_atom": 0}, {"order": "spins opposed in 1/4 of the Cr–Cr pairs at 5.55 Å", "energy_meV_per_magnetic_atom": 16.8}, {"order": "spins opposed in half of the Cr–Cr pairs at 5.55 Å", "energy_meV_per_magnetic_atom": 57}, {"order": "spins opposed in 2/3 of the Cr–Cr pairs at 5.55 Å", "energy_meV_per_magnetic_atom": 83}]}, "ground_state": {"method": "r²SCAN", "program": "dft", "energy_above_hull_meV_per_atom": 23}, "notes_on_the_results": {"notes": ["By their coarse meshes of k-points, the list's energies can be several meV off.", "This is the lowest state found from four collinear starts. The list's distances and energies, per Cr, are from rougher runs with fewer k-points, on the structure relaxed from parallel spins. With the two compared states relaxed and with the full k-points, the best other state lies 11.2 meV per Cr higher. The best other state turns over less often than the simplest orders do, as with two layers up and two down, or unevenly, as with one spin in four. Against parallel spins, the lowest of the simplest lies at +44 meV per Cr with the full k-points."]}}